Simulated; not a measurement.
{"formula": "SrCu2(BO3)2", "space_group": "I-42m", "property": "electric field gradients and quadrupole couplings", "method": {"name": "r²SCAN+U (U = 3 eV on Cu)", "program": "dft", "known_error": "In our tests on 74 crystals, none a known magnet or with a U, 83 quadrupole couplings lay typically 10% from the measured ones, but small ones can be far off, and in four salts with nearly degenerate d orbitals Fe's Mössbauer splittings were mostly 1.6 to 3 times too large."}, "notes": ["The gradients are for atoms at rest. Vzz is the tensor's principal value of largest size. A coupling is the size of eQVzz/h, for the isotope's tabulated quadrupole moment Q (Stone, IAEA, INDC(NDS)-0833, 2021). A site's number counts its element's sites in the structure's order.", "The gradients are those of the magnetic state, whose order, uneven filling of the orbitals or slight distortion can give a site a gradient or an asymmetry that the structure's symmetry forbids. Where it makes a site's atoms differ, the largest is given. An NQR line leaves out the hyperfine field of that order, which would split it.", "The remaining notes are on the crystal's structure and ground state.", "In our tests on ten oxides and oxychlorides of divalent Cu, the gap in r²SCAN with a U missed measured ones by 0.4 eV on average, and was from 1.0 too narrow to 0.4 too wide.", "r²SCAN+U can choose the wrong magnetic order, or give one to a crystal that really has none."], "caution": "Some of these results are doubtful; see the notes after them.", "structure": {"cell": {"a": 8.988, "c": 6.691}, "sites": [["Sr", "4c", 0, 0.5, 0], ["Cu", "8i", 0.1141, 0.1141, 0.2088], ["B", "8i", 0.2054, 0.2054, 0.7619], ["O", "8i", 0.1004, 0.1004, 0.805], ["O", "16j", 0.1456, 0.3276, 0.2421]], "relaxed_in": "r²SCAN+U (U = 3 eV on Cu)", "starting_structure": "a calculated one from the Materials Project"}, "values": {"sites": {"Sr": {"Vzz_1e21_V_per_m2": -0.5, "asymmetry": 0.6, "isotope": "87Sr", "quadrupole_coupling_size_MHz": 3.69, "highest_NQR_line_MHz": 0.598}, "Cu": {"Vzz_1e21_V_per_m2": -8.81, "asymmetry": 0.26, "Vzz_axis": "at 89° to its shortest bond (to O)", "isotope": "63Cu", "quadrupole_coupling_size_MHz": 46.9, "highest_NQR_line_MHz": 23.7}, "B": {"Vzz_1e21_V_per_m2": 2.6, "asymmetry": 0.06, "isotope": "11B", "quadrupole_coupling_size_MHz": 2.55, "highest_NQR_line_MHz": 1.28}, "O1": {"Vzz_1e21_V_per_m2": 5.06, "asymmetry": 0.39, "isotope": "17O", "quadrupole_coupling_size_MHz": 3.13, "highest_NQR_line_MHz": 0.913}, "O2": {"Vzz_1e21_V_per_m2": 2.98, "asymmetry": 0.86, "isotope": "17O", "quadrupole_coupling_size_MHz": 1.85, "highest_NQR_line_MHz": 0.5}}}, "ground_state": {"method": "r²SCAN+U", "program": "dft", "energy_above_hull_meV_per_atom": 23, "magnetic_order": "antiferromagnetic"}, "notes_on_the_results": {"notes": ["By Löwdin's projections, Cu's d orbitals hold 9.30 electrons, and dxy + dx²−y² − (dxz + dyz)/2 − dz² is −0.61, with z along the axis of Vzz. These counts move charge from anions to cations, so they compare only between sites with like neighbours, and to about 0.03 electron. A positive imbalance makes Vzz more positive, but uneven p orbitals, which aren't counted, often outweigh it.", "Where the asymmetry is near 1, Vzz's sign and axis say little.", "The remaining notes are on the crystal's structure and ground state.", "The crystal's relaxation began in space group I4cm with 22 atoms in the primitive cell, and didn't keep that symmetry.", "The electrons with a U may settle in several states, and this is the lowest that a search found in this cell."]}, "run_times": {"this_property": ["r²SCAN+U single point with electric field gradients (44 atoms, 96 k-points, spin-polarised): 4.1 min on 16 vCPUs (AMD EPYC).", "r²SCAN+U single point (44 atoms, 96 k-points, spin-polarised): 4.7 min on 16 vCPUs (AMD EPYC).", "Together these used 2.4 vCPU-hours."]}}